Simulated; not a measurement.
{"formula": "YbPt2Si", "space_group": "Pnma", "property": "Bader charges", "method": {"name": "r²SCAN, with Bader's analysis of the density", "program": "our DFT code", "known_error": "In our tests on over 100 crystals, our DFT code's and VASP's mean charges of an element differed by 0.01 e in the median, and by about 0.3 e at most, in perchlorates, where our DFT code's match a calculation with all the electrons."}, "notes": ["A Bader charge is not an oxidation state: in a salt it's usually smaller, and in an alloy it also counts how the atoms share the space.", "Our own script averages the atoms' charges, and gives any maximum of the density on a bond between two like atoms of a non-metal or metalloid to those atoms.", "Electrons between the atoms, as in an electride, count as an atom's unless the density has a maximum there.", "The values leave out spin–orbit coupling.", "The remaining notes are on the crystal's structure and ground state.", "A real form can lie above another if it is made at high pressure or temperature. DFT can also misrank two forms, as r²SCAN puts rutile above anatase, and hcp Co above bcc.", "r²SCAN binds trivalent Yb too weakly, by about 0.6 eV for each Yb atom beyond its usual error, and divalent YbCl₂ by 0.4, in our tests against measurement. It also puts Yb's filled 4f levels too high, which narrows the gap of a compound of divalent Yb or closes it.", "r²SCAN can give a metal moments that are too large, or that the real one lacks, and can choose the wrong order."], "caution": "The crystal's structure or ground state is in some doubt; see the notes after the results.", "structure": {"cell": {"a": 7.305, "b": 6.914, "c": 5.462}, "sites": [["Yb", "4c", 0.0231, 0.25, 0.1295], ["Pt", "8d", 0.1758, 0.052, 0.5979], ["Si", "4c", 0.3768, 0.25, 0.8701]], "relaxed_in": "r²SCAN", "starting_structure": "a measured one from the Crystallography Open Database"}, "values": {"mean_charges_e": {"Yb": 1.56, "Pt": -1.14, "Si": 0.72}, "mean_basin_volumes_Å3": {"Yb": 14.2, "Pt": 21.6, "Si": 11.5}}, "ground_state": {"method": "r²SCAN", "program": "our DFT code", "energy_above_hull_meV_per_atom": 22, "magnetic_order": "antiferromagnetic", "kind_of_order_is_decided_in_this_method": false}, "notes_on_the_results": {"notes": ["The remaining notes are on the crystal's structure and ground state.", "The crystal lies 22 meV per atom above another structure of this formula, one built by analogy with a form of CePt₂Si, in space group Cmcm.", "The magnetic order is undecided, since the lowest states are too close to rank with confidence."]}, "run_times": {"this_property": ["Our DFT code, r²SCAN single point with Bader charges, with its SCF unconverged (16 atoms, 336 k-points, spin-polarised): 7.4 min on 16 vCPUs (AMD EPYC).", "Our DFT code, r²SCAN single point with Bader charges (16 atoms, 336 k-points, spin-polarised): 13 min on 32 vCPUs (AMD EPYC).", "Together these used 9.0 vCPU-hours."]}}